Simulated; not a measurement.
{"formula": "KPt(PO4)2", "space_group": "P-3", "property": "magnetic ordering temperature, exchange couplings and magnons", "method": {"name": "r²SCAN linear response, with a classical Monte Carlo", "program": "The DFT code and UppASD 6.0.2"}, "notes": ["These values belong to the calculated collinear order, which may well not be the real one, and another order would have others.", "The spins are turned slightly, with all the electrons free to relax, and the energy is mapped on E = −Σ J e·e over pairs of unit vectors, so a positive J favours parallel spins.", "The Curie–Weiss temperature is much rougher than an ordering temperature, and can have the wrong sign where couplings compete.", "A coupling's neighbours are the number of such pairs that an atom of its first site has, on average.", "The values leave out spin–orbit coupling.", "The remaining notes are on the crystal's structure and ground state.", "Without a U, r²SCAN can turn an insulating oxide or halide with moments into a metal.", "r²SCAN can give a metal moments that are too large, or that the real one lacks, and can choose the wrong order."], "caution": "Some of these results are doubtful; see the notes after them.", "structure": {"cell": {"a": 4.737, "c": 8.434}, "sites": [["K", "1a", 0, 0, 0], ["Pt", "1b", 0, 0, 0.5], ["P", "2d", "1/3", "2/3", 0.2972], ["O", "2d", "1/3", "2/3", 0.1204], ["O", "6g", 0.0343, 0.3482, 0.3607]], "relaxed_in": "r²SCAN", "starting_structure": "a calculated one from the Alexandria database"}, "values": {"curie_temperature_K": 32, "mean_field_temperature_K": 70, "curie_weiss_temperature_K": 70, "model_keeps_the_order": true, "magnon_bandwidth_meV": 62, "mean_spins_with_what_they_induce_μB": {"Pt": 0.96}, "chief_couplings": [{"pair": "Pt–Pt", "distance_Å": 4.74, "neighbours": 6, "J_meV": 3.25}, {"pair": "Pt–Pt", "distance_Å": 8.2, "neighbours": 6, "J_meV": -0.27}, {"pair": "Pt–Pt", "distance_Å": 9.67, "neighbours": 6, "J_meV": -0.02}, {"pair": "Pt–Pt", "distance_Å": 9.67, "neighbours": 6, "J_meV": 0.01}, {"pair": "Pt–Pt", "distance_Å": 12.53, "neighbours": 6, "J_meV": -0.09}, {"pair": "Pt–Pt", "distance_Å": 12.53, "neighbours": 6, "J_meV": 0.03}]}, "ground_state": {"method": "r²SCAN", "program": "dft", "energy_above_hull_meV_per_atom": 53, "magnetic_order": "ferromagnetic", "kind_of_order_is_decided_in_this_method": false}, "notes_on_the_results": {"notes": ["No d or f shell in it has a moment of over 0.25 μB, so the model takes the atoms with the largest moments for its spins. Such moments needn't act as rigid spins, so its temperatures may be far off.", "An oxide or a halide without a gap is often a false metal, whose couplings can be far from the real crystal's.", "In this calculation it is a metal.", "All of one atom's couplings add up to: Pt +18.0 meV. The model fades them out between 12 and 24 Å, and each sum is of the faded ones, though the chief couplings are given whole.", "In the model this order is stable against every small turn, so no spiral, canting or other order lies lower.", "In one direction its order has next to no stiffness, since its layers or chains are hardly coupled or since couplings cancel, and a lone layer or chain of such spins never quite orders. So the Monte Carlo's figure is only an estimate: the temperature at which the order spreads across the finite sample that was simulated, or across one of its layers. Whether and where the real crystal orders would depend on its anisotropy and on quantum fluctuations, which are left out.", "The magnons are from linear spin-wave theory without anisotropy, and the stiffness D of ħω = Dq² is 45 meV Å², the geometric mean of three principal values that run from 3.3 to 170. That is an exchange stiffness A of 0.10 pJ/m. But the long waves depend too much on distant couplings for that to be given as a value. The higher magnons would be broadened by the electrons' spin flips. The model holds these small moments at a fixed size, so its magnons may be far off.", "The response is on a k-mesh of 600 points, with a smearing of 0.1 eV.", "Moments this small change their size as they turn, which the model leaves out, so the temperatures may be wrong by a factor of two or more.", "A metal's distant couplings converge slowly. In our test on 142 metals of up to 16 atoms, by the force theorem, a k-mesh 1.5 times as fine, with the couplings faded out by 36 Å, changed the mean-field temperature by a median 1%. It changed those stiffnesses and magnon speeds that we would give as values by a median 3%, and one in ten by over 14%, and it reversed the order's stability against small turns in 9 of the metals.", "The remaining notes are on the crystal's structure and ground state.", "The magnetic order is undecided, since the lowest states are too close to rank with confidence.", "The Pt ions lie on a symmetry axis and, by a rough count from the net moment, may have their d level partly filled. Uniform strains that split it led to no clearly lower state, but no run started from a Jahn–Teller distortion that alternates from ion to ion. So r²SCAN could have missed a gap that needs such a distortion, or an order of the orbitals or charges.", "The ground state's Fermi level lies about 0.3 eV below a gap of about 2.5 eV, with 1 hole between them for every 12 atoms.", "Spin–orbit coupling takes the ground state's largest spin moment from 0.23 to 0.15 μB."]}, "run_times": {"this_property": ["r²SCAN single point with exchange couplings (12 atoms, 600 k-points, spin-polarised): 8.0 min on 8 vCPUs (Intel Xeon).", "UppASD, classical Heisenberg Monte Carlo temperature scan with the model's ground state and spin waves (1 spin and 173 couplings per cell, supercells of some thousands of spins): 2.5 min on 2 vCPUs (AMD EPYC).", "Together these used 69 vCPU-minutes."]}}